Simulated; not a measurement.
{"formula": "TaNbC2", "space_group": "R-3m", "property": "surface energy and work function", "of": {"face": "(1 0 -1 1)", "termination": "half a plane of Nb, with C at 0.67 Å beneath it as cut"}, "method": {"name": "r²SCAN on a slab", "program": "dft", "known_error": "In our r²SCAN tests, work functions were 0.2 eV too low on average and up to 0.7 (37 faces of 16 crystals), and five elements' mean surface energies within 21% of measurement; compounds' are untested."}, "notes": ["The surface stress is rough: in our test on one face of a metal, it went from 0.8 to 1.9 N/m with the mesh and the thickness.", "The cut leaves half of one plane on each side, and a face that ends in a whole plane can have very different values.", "The slab is bare and stoichiometric. A learned potential (PET-OMat) chose its cut and starting positions, from which r²SCAN relaxed it. A reconstruction may have been missed, and no other thickness was tried.", "The values leave out spin–orbit coupling."], "structure": {"cell": {"a": 3.162, "c": 15.501}, "sites": [["Ta", "3a", 0, 0, 0], ["Nb", "3b", 0, 0, 0.5], ["C", "6c", 0, 0, 0.2516]], "relaxed_in": "r²SCAN", "starting_structure": "a calculated one from the Materials Project", "slab": {"atoms": 48, "thickness_A": 16.2, "surface_cell": {"a": 5.48, "b": 6.32, "gamma": 73.2}}}, "values": {"surface_energy_J_per_m2": 2.79, "work_function_eV": 2.85, "tensile_surface_stress_averaged_over_directions_N_per_m": 0.7, "outer_atoms_move_out_from_slab_middle_A": {"Nb": -0.21}}, "ground_state": {"method": "r²SCAN", "program": "dft", "energy_above_hull_meV_per_atom": 18, "magnetic_order": "none"}, "notes_on_the_results": {"notes": ["The cut breaks 18.1 Nb–C (2.25 Å), 18.1 Nb–Nb (3.16 Å), 18.1 Ta–Nb (3.16 Å), 12.1 Ta–C (2.22 Å) and 12.1 Ta–Ta (3.16 Å) bonds per nm², for the two new faces together.", "Another cut of this face gives 2.92 J/m², as the mean of its two sides.", "The remaining notes are on the crystal's structure and ground state.", "The crystal lies 18 meV per atom above another structure of this formula, one from our own calculations in space group P6_3/mmc."]}, "run_times": {"this_property": ["The learned potential PET-OMat, first guess at the structure, which DFT may not use (4 atoms): 8 s on 4 vCPUs (Intel Xeon).", "The learned potential PET-OMat, screening and relaxations of candidate slabs, 3 runs (at most 112 atoms): from 24 s (1 face) to 59 s (13 faces) on 16 vCPUs, summing to 1.9 min.", "r²SCAN relaxation in a fixed cell (28 atoms, 72 k-points, cell with vacuum, 7 steps): 22 s on 16 vCPUs (AMD EPYC).", "r²SCAN single point (28 atoms, 162 k-points, cell with vacuum): 3 s on one H100 GPU.", "r²SCAN single point (4 atoms, 4,698 k-points): 22 s on 4 vCPUs (AMD EPYC 9R45).", "r²SCAN relaxation in a fixed cell, 3 runs (cell with vacuum, 6 steps): from 23 s (24 atoms, 84 k-points) to 67 s (48 atoms, 42 k-points) on 16 vCPUs (AMD EPYC), summing to 2.4 min.", "r²SCAN single point, 5 runs: from 20 s (8 atoms, 2,250 k-points) to 80 s (48 atoms, 90 k-points, cell with vacuum) on 16 vCPUs (AMD EPYC), summing to 3.4 min.", "r²SCAN single point (4 atoms, 4,500 k-points): 46 s on 4 vCPUs (AMD EPYC).", "Together these used 2.2 vCPU-hours and 3 s of an H100.", "These runs were for 4 cuts of its faces together."]}}